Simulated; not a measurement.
{"formula": "Rb3In2I5", "space_group": "C2/m", "property": "Bader charges", "method": {"name": "r²SCAN+rVV10, with Bader's analysis of the density", "program": "our DFT code", "known_error": "In our tests on over 100 crystals, our DFT code's and VASP's mean charges of an element differed by 0.01 e in the median, and by about 0.3 e at most, in perchlorates, where our DFT code's match a calculation with all the electrons."}, "notes": ["Sites are numbered by element in the order of the structure's list, and are given only where an element's atoms differ by 0.05 e or more.", "A Bader charge is not an oxidation state: in a salt it's usually smaller, and in an alloy it also counts how the atoms share the space.", "Our own script averages the atoms' charges, and gives any maximum of the density on a bond between two like atoms of a non-metal or metalloid to those atoms.", "The values leave out spin–orbit coupling.", "The remaining notes are on the crystal's structure and ground state.", "The gap of a halide in r²SCAN+rVV10 is typically 25 to 35% too narrow, by our tests."], "structure": {"cell": {"a": 16.744, "b": 5.066, "c": 12.302, "beta": 119.23}, "sites": [["Rb", "2a", 0, 0, 0], ["Rb", "4i", 0.2049, 0, 0.7951], ["In", "4i", 0.4029, 0, 0.5951], ["I", "2c", 0, 0, 0.5], ["I", "4i", 0.1949, 0, 0.3129], ["I", "4i", 0.4023, 0, 0.1092]], "relaxed_in": "r²SCAN+rVV10", "starting_structure": "a calculated one from the Alexandria database"}, "values": {"mean_charges_e": {"Rb": 0.82, "In": 0.64, "I": -0.75}, "charges_of_unlike_sites_e": {"I1": -0.7, "I2": -0.73, "I3": -0.79}, "mean_basin_volumes_Å3": {"Rb": 30.3, "In": 33.9, "I": 58.7}}, "ground_state": {"method": "r²SCAN+rVV10", "program": "our DFT code", "energy_above_hull_meV_per_atom": 35, "magnetic_order": "none"}, "run_times": {"this_property": ["Our DFT code, r²SCAN+rVV10 single point with Bader charges (10 atoms, 108 k-points): 15 s on 16 vCPUs (Intel Xeon)."]}}